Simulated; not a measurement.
{"capacitor": "A film of wurtzite Al₀.₇₅Sc₀.₂₅N (0001), 8 cation planes thick, at the polar bulk's lattice, between Mo(110) electrodes", "model": "It's a periodic stack at 0 K, which starts as one domain with abrupt, coherent interfaces, though the search may move their outermost anions. One slab of the electrode joins the film's top to the next image's bottom, which shorts the capacitor. The cell's area is 71.8 Å², each plane has 8 of the film's cations, and the electrodes are strained onto it. The alloy is one ordered arrangement, with the same composition in every layer, and its rarer cations in zigzag chains of neighbours across the film, so its gap can differ from a random alloy's. Unless a change is named, the film starts stoichiometric, in whole bilayers. Polarisation is counted from the flat, layered form's, so it points to the metal-polar face.", "method": "Plane-wave PAW DFT in VASP 6.6.1 at 520 eV, with 3 irreducible k-points, Gaussian smearing of 0.15 eV and no spin. For each face the learned potential PET-MAD proposed structures, from a basin-hopping search of the registry and the outermost atoms' places, at one orientation of the electrode. Where it found several low ones, they were ranked by three DFT steps each, in a film of 6 cation planes whose middle was held as in the bulk. The whole stack's atoms and its third cell vector were then relaxed in r²SCAN+rVV10, with PET-MAD proposing the steps. Every other method is a single point on that structure. A barrier is the distance from the Fermi level to the film's band edge, extrapolated to its outermost cations along the straight line of the electrostatic potential at its middle's atoms, whose slope is the field. In a polar (001) fluorite that line is fitted with a tail from each face, which falls to 31% a plane, so its field is the one that the middle would have without the faces' distortions. r²SCAN+rVV10's edges are those of a crystal that repeats the film's middle, on a Γ-centred mesh and without spin–orbit coupling. Each other method's edges are those, moved by its difference from r²SCAN+rVV10 in the bulk. r²SCAN+rVV10, PBEsol, LDA and RPBE, whose gaps are too small, are each self-consistent in the whole stack, as is TASK, whose gap is wider. The values with HSE06's edges keep r²SCAN+rVV10's potential and Fermi level in the stack. The polarisation is the Berry phase of the crystal that repeats the middle, and the displacement field adds the electrons' response to the film's field, by PBEsol's optical permittivity. A layer's offset is null where it lacks a fifth or more of the bulk's anions. A contact is a pair within 1.2 times the sum of its covalent radii, and isn't a bond where anions lie between two metals.", "known_errors": "These ideal interfaces miss our marks against measured ones, which are rough, oxidised and full of defects. Our 52 barriers with HSE06's edges are a mean of 0.6 eV (28%) off, counting three that we couldn't calculate as wholly wrong, and their changes between electrodes 0.47 eV (94%), with 71% of signs right. In GaN the Fermi level always came out too near the valence band, by up to 1.2 eV. In our own tests, HSE06 in the whole stack differed from its edges alone by a mean of 0.15 eV, and by up to 0.7 (25%). An electrode twice as thick moved two stacks' barriers by up to 0.07 eV (3%), and Quantum ESPRESSO matched VASP's PBEsol barriers to a mean of 0.01 eV (under 1%). The barriers' changes on switching also miss our mark. Eight are a mean of 0.7 eV (130%) from measured ones, which is worse than guessing no change. SrRuO₃'s screening length on BaTiO₃ is 2.1 and 3.4 times two measured ones. An electrode twice as thick moved two stacks' changes by 0.05 eV (14 and 10%). Faces of nearly the same energy can have very different barriers, and the search can miss a lower one. Between HfO₂, Hf₀.₅Zr₀.₅O₂ and ZrO₂ on one electrode, beyond the usual shift between those films, 30% of the barriers differed by over 0.25 eV (14% of their mean), and the worst by 2.5 eV, which can reverse the change on switching. So such a difference may come from the face that was found, and not from the film or electrode.", "numerical_checks": "The relaxation took 5 DFT points, and left a largest force of 0.018 eV/Å. A single point with spin ended with no moment over 0.05 µB. A finer k-mesh moves PBEsol's barriers by up to 0.024 eV (0.7% of its gap), and the voltage across the film from 0.741 to 0.716 V (by 3%).", "doubts": ["The electrode is strained by up to 6.3%."], "the_film's_bulk": {"lattice": "stress-free", "atoms_in_its_cell": 16, "that_cell's_r²SCAN+rVV10_edges_A": [6.427, 6.459, 4.997], "angles_deg": [90.0, 90.0, 120.2], "gaps_eV": {"r²SCAN+rVV10": 4.12, "PBEsol": 3.58, "LDA": 3.53, "RPBE": 3.74, "TASK": 4.78, "HSE06": 5.05}, "the_polar_phase's_r²SCAN+rVV10_polarisation_across_the_film_uC_per_cm2": 117.3, "its_PBEsol_optical_permittivity": 5.38}, "the_electrodes": {"crystal": "bcc Mo", "face": "Mo(110)", "r²SCAN+rVV10_bulk_a_b_c_A": [3.14, 3.14, 3.14], "principal_strains_to_fit_the_film_percent": [-0.1, -6.3], "atomic_planes": 5, "atoms_in_its_first_plane": {"Mo": 11}}, "on_switching": {"about": "The downward state is the upward one inverted. Each polarity has its own lowest interfaces, so these include any change in their bonding or registry, which a real electrode may not follow. The effective screening length is ε₀ times the barrier's change over the displacement field's, and is negative where that bonding outweighs the imperfect screening.", "either_electrode": {"electron_barrier_with_the_polarisation_pointing_away_less_towards_it_eV": {"r²SCAN+rVV10": -0.81, "PBEsol": -0.74, "LDA": -0.72, "RPBE": -0.75, "TASK": -0.87, "the_methods_agree_in_sign": "yes", "PBEsol_on_a_finer_k-mesh": -0.72}, "r²SCAN+rVV10_effective_screening_length_A": -0.029}}, "polarised_upwards": {"outcome": "It stays polar, with 103% of the bulk's polarisation across its middle.", "between_the_outermost_cation_planes_A": 17.61, "barriers_at_the_bottom_and_top_eV": {"HSE06's edges on r²SCAN+rVV10's line-up": {"for_electrons": [1.78, 2.58], "for_holes": [3.35, 2.54]}, "r²SCAN+rVV10": {"for_electrons": [1.44, 2.25], "for_holes": [2.76, 1.95]}, "PBEsol": {"for_electrons": [1.18, 1.92], "for_holes": [2.48, 1.74]}, "LDA": {"for_electrons": [1.13, 1.85], "for_holes": [2.48, 1.76]}, "RPBE": {"for_electrons": [1.28, 2.03], "for_holes": [2.53, 1.78]}, "TASK": {"for_electrons": [1.75, 2.62], "for_holes": [3.11, 2.24]}, "PBEsol_on_a_finer_k-mesh": {"for_electrons": [1.2, 1.92], "for_holes": [2.46, 1.74]}}, "upward_field_in_the_film_MV_per_cm": {"r²SCAN+rVV10": 4.6, "PBEsol": 4.2, "LDA": 4.1, "RPBE": 4.3, "TASK": 4.9}, "r²SCAN+rVV10_in_the_middle": {"upward_polarisation_of_its_structure_at_no_field_uC_per_cm2": 120.3, "upward_displacement_field_uC_per_cm2": 122.5, "strain_across_the_film_percent": 0.3}, "r²SCAN+rVV10_cation_planes_from_the_bottom": {"height_A": [0.0, 2.51, 5.02, 7.53, 10.03, 12.54, 15.06, 17.61], "cations'_offset_above_their_layer's_anions_A": [0.58, 0.57, 0.57, 0.57, 0.56, 0.57, 0.57, 0.6], "that_offset_in_the_bulk_A": [0.55, 0.55, 0.55, 0.55, 0.55, 0.55, 0.55, 0.55], "states_at_the_Fermi_level_per_eV_and_cation": [0.028, 0.0019, 0.00027, 4.9e-05, 0.00013, 0.00087, 0.0086, 0.048], "cations'_mean_Bader_charge_e": [2.23, 2.26, 2.26, 2.26, 2.26, 2.26, 2.26, 2.05]}, "r²SCAN+rVV10_interfaces": {"bottom": {"outermost_cations_to_the_electrode's_first_plane_A": 2.62, "that_plane's_buckling_A": 0.53, "outermost_non-metals'_heights_beyond_those_cations_A": {"N": [0.31, 0.43, 0.56, 0.59, 0.6, 0.63, 0.72, 0.77]}, "contacts_from_the_film_to_the_electrode": [{"pair": "N–Mo", "per_nm2": 20.9, "shortest_and_mean_A": [2.1, 2.35]}, {"pair": "Al–Mo", "per_nm2": 18.1, "shortest_and_mean_A": [2.76, 2.98]}, {"pair": "Sc–Mo", "per_nm2": 12.5, "shortest_and_mean_A": [2.86, 3.33]}], "Bader_charge_of_the_electrode's_nearer_half_e_per_nm2": 3.67, "outermost_non-metals'_mean_Bader_charges_e": {"N": -2.04}, "search": "Of 192 structures relaxed on PET-MAD, no other was distinct and low enough to try in DFT."}, "top": {"outermost_cations_to_the_electrode's_first_plane_A": 2.63, "that_plane's_buckling_A": 0.49, "outermost_non-metals'_heights_beyond_those_cations_A": {"N": [-0.7, -0.68, -0.67, -0.67, -0.67, -0.64, -0.6, -0.21]}, "contacts_from_the_film_to_the_electrode": [{"pair": "N–Mo", "per_nm2": 1.4, "shortest_and_mean_A": [2.56, 2.56]}, {"pair": "Al–Mo", "per_nm2": 18.1, "shortest_and_mean_A": [2.8, 2.97]}, {"pair": "Sc–Mo", "per_nm2": 12.5, "shortest_and_mean_A": [2.85, 3.33]}], "Bader_charge_of_the_electrode's_nearer_half_e_per_nm2": -3.56, "outermost_non-metals'_mean_Bader_charges_e": {"N": -2.25}, "search": "PET-MAD relaxed 192 structures, and DFT tried 4. In J/m² over the chosen one they had 0.00, 0.05, 0.14, 0.31 in r²SCAN+rVV10, roughly, and 0.00, 0.12, 0.15, 0.17 on PET-MAD."}}, "r²SCAN+rVV10_structure": {"formula": "Sc16N64Al48Mo55", "cell_A": [[6.427, 0.0, 0.0], [-0.065, 11.169, 0.0], [2.196, 1.121, 32.006]], "only_these_atoms_are_printed": "those from 0.7 Å inside the outermost cations' planes to 3.7 Å outside", "atoms_x_y_z_A": "Mo 5.92 10.35 -2.76; Mo 4.00 8.52 -2.76; Mo 3.71 0.39 -2.73; Mo 2.25 6.46 -2.73; Mo 4.68 5.56 -2.68; Mo 0.64 4.35 -2.66; Mo 1.80 9.49 -2.62; Mo 5.42 2.29 -2.55; Mo 1.42 1.30 -2.53; Mo 3.03 3.48 -2.52; Mo 6.37 7.43 -2.23; N 0.05 9.20 -0.77; N 4.63 1.07 -0.72; N 1.43 6.63 -0.63; N 3.18 9.29 -0.60; N 4.98 6.58 -0.59; N 6.35 3.71 -0.56; N 3.15 3.62 -0.43; N 1.63 1.03 -0.31; Sc 3.17 5.62 -0.08; Sc 6.33 0.02 -0.05; Al 4.81 8.41 -0.03; Al 3.18 0.02 -0.02; Al 0.00 5.54 0.02; Al 1.62 8.38 0.03; Al 1.53 2.85 0.06; Al 4.74 2.82 0.07; N 0.10 5.55 16.92; N 4.82 8.50 16.93; N 3.27 11.14 16.94; N 1.58 2.94 16.94; N 4.79 2.83 16.94; N 1.61 8.40 16.97; N 6.29 11.15 17.01; N 3.09 5.54 17.41; Al 3.24 9.34 17.53; Al 6.40 3.76 17.55; Al -0.02 9.34 17.56; Al 4.82 0.96 17.57; Sc 1.63 0.98 17.65; Al 1.52 6.59 17.66; Sc 4.90 6.55 17.68; Al 3.18 3.66 17.70; Mo 2.87 5.51 19.96; Mo 2.21 8.61 20.13; Mo 3.97 10.60 20.18; Mo 1.15 3.46 20.19; Mo 3.49 2.43 20.25; Mo 5.81 1.44 20.26; Mo 5.24 4.46 20.26; Mo 0.52 6.54 20.28; Mo 4.57 7.63 20.32; Mo 6.32 9.62 20.34; Mo 1.72 0.43 20.45"}}, "run_times": ["r²SCAN+rVV10 relaxation of the film's bulk crystal in VASP (16 atoms): 2,029 s on 32 vCPUs (AMD EPYC).", "r²SCAN+rVV10, PBEsol, LDA, RPBE, TASK band edges of the film's bulk crystal in VASP (16 atoms): 119 s on 32 vCPUs (AMD EPYC).", "HSE06 band edges of the film's bulk crystal in VASP (16 atoms): 1,373 s on 32 vCPUs (AMD EPYC).", "r²SCAN+rVV10 Berry phases and PBEsol optical permittivity of the film's bulk crystal in VASP (16 atoms): 1,141 s on 32 vCPUs (AMD EPYC).", "r²SCAN+rVV10 relaxation of an electrode's bulk crystal in VASP (2 atoms): 164 s on 16 vCPUs (AMD EPYC).", "search for an interface's structure with the learned potential PET-MAD, 2 runs (119 atoms): 564 to 653 s each on 32 vCPUs (AMD EPYC).", "first relaxation of a capacitor with the learned potential PET-MAD, 5 runs (151 to 183 atoms): 12 to 20 s each on 8 vCPUs (Intel Xeon).", "r²SCAN+rVV10 relaxation of a capacitor in VASP, with steps from PET-MAD, 5 runs (151 to 183 atoms): 2,064 to 4,405 s each on 32 vCPUs (AMD EPYC).", "r²SCAN+rVV10 single point of a capacitor in VASP, with Bader charges by critic2 (183 atoms): 1,419 s on 32 vCPUs (AMD EPYC).", "PBEsol, LDA, RPBE single points of a capacitor in VASP (183 atoms): 1,377 s on 32 vCPUs (AMD EPYC).", "PBEsol single point of a capacitor in VASP (183 atoms): 806 s on 32 vCPUs (AMD EPYC).", "r²SCAN+rVV10 single point of a capacitor with spin in VASP (183 atoms): 2,966 s on 32 vCPUs (AMD EPYC).", "TASK single point of a capacitor in VASP (183 atoms): 2,329 s on 32 vCPUs (AMD EPYC).", "r²SCAN+rVV10 band edges and Berry phase of a crystal that repeats the film's middle in VASP (16 atoms): 137 s on 32 vCPUs (AMD EPYC)."]}